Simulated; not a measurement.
{"defect": "a vacancy of O", "place": "3.3 Å into the amorphous Al₂O₃ from interface 2, the lower cation-terminated (001) face of InP under Al₂O₃", "stack": "Al₂O₃ on In-terminated InP(001)", "series": ["the O vacancy in a stack of Al₂O₃ on In-terminated InP(001), by its depth at interface 2, the lower cation-terminated (001) face of InP under Al₂O₃"], "model": "The clean cell has 262 atoms and is 11.8 × 11.8 Å in the plane. It repeats 19 Å of InP and 13 Å of amorphous Al₂O₃, with no vacuum. The cell is a periodic stack of 19 Å of InP(001), at its own r²SCAN lattice in the plane, and 13 Å of amorphous Al₂O₃, of about 3.2 g/cm³. The channel's two faces have 34 In–O and 2 In–H bonds. The film has just enough oxygen to close every shell. The learned potentials NEP89 and PET-MAD melted the film and cooled it over about 140 ps, with restraints that kept the faces' chosen bonds, the layers and a small dipole, and kept it from crystallising. It was chosen from several such quenches for a clean gap and a weak field in the channel, in r²SCAN, as Al₂O₃ on cation-terminated In₀.₅Ga₀.₅As(001), whose elements were then changed. r²SCAN made and undid 12 defects in it, to let it settle, and relaxed its atoms and its period. A real interface has many local structures, and this is only one model. The disorder of so small a cell leaves a built-in field of about 0.5 V/nm in the film, in HSE06, which shifts its levels with depth.", "method": "Plane-wave PAW DFT in our DFT code, with waves that fade out about a cutoff of 510 eV and end at 561, the one k-point (¼, ¼, ¼) and 0.01 eV of Gaussian smearing. The meta-GGA r²SCAN and the screened hybrid HSE06 each relaxed all the atoms, at a fixed lattice. The learned potential PET-MAD, which knows no charge, relaxed 50 starts near this site and proposed 13 forms. Rough neutral single points, and then the relaxed states' orbitals, suggested which charges could be stable with the Fermi level between about -1.5 and 2.9 eV on HSE06's scale below. No charge past ±4 was tried, nor past ±2 in a cell that differs from the clean one only by an O atom or an added H. r²SCAN relaxed the likeliest forms, and some that were built by rule, with the charge +2, +1 or 0. In each charge that it held, it also relaxed any new form among the lowest two that another learned potential found from those forms and 32 or more distortions. That search had two rounds, whose starts and forms are counted together, repeats included. The second had more and other distortions, and handed up to twice as many forms to r²SCAN. HSE06 relaxed the lowest of them and further starts, with the charge +2, +1 or 0. Each charge's lowest state was then solved again, in every functional, with a free spin and a search for lower electronic states. A charge counts only if it stays at the defect. Its periodic images are removed by this study's own solution of Komsa and Pasquarello's model, with a Gaussian charge and a fitted dipole between layers of calculated permittivity, lined up at the far atoms. As a check, HSE06 relaxed each state again in a cell of twice the area, without that search. A layer's band edges are calculated apart, in the same functional on a k-mesh, and lined up by the potential at its inner atoms. They are the bulk material's, and lack a thin layer's confinement, though a monolayer's are those of the lone sheet. A crystal's have r²SCAN's shift from spin–orbit coupling, which nothing else has, and a glass's lie in the tails of its bands. No energy has vibrations or temperature.", "known_errors": "Against 10 measured levels of dangling bonds at Si and SiC under SiO₂, HSE06 was 0.58 eV off on average (28% of the gap). That failed our check, as it did no better between like cases than predicting no change. On Si its +1/0 levels were on average 0.31 eV too low (28%), and its 0/−1 levels 0.13 eV too high (12%). On SiC those of a C adatom over a second-layer C, which may not be the measured centre, were 2.01 eV too high (62%). Against 46 measured levels of main-group defects in bulk crystals, placed in the middle of such stacks' channels, HSE06 gave a value for 43, and was 0.13 eV off on average (7% of the gap). That missed our marks, but beat predicting no change between like cases. Against 24 measured levels of transition metals placed likewise, HSE06 was 0.18 eV off on average (13% of the gap). That passed our check. Against 9 measured levels in insulators, which are less surely assigned, HSE06 gave a value for 7, and was 0.54 eV off on average (8% of the insulator's calculated gap), mostly too low. That missed our marks, but beat predicting no change between like cases. Against 36 measured valence offsets at insulators, HSE06 was 0.73 eV off on average (36% of their size), mostly too low. That missed our marks, but beat predicting no change between like cases. HSE06's isotropic hyperfine couplings were a median of 22% from 9 measured ones. That missed our marks, but beat predicting no change between like cases. This stack's HSE06 barrier for electrons from the valence edge of InP into amorphous Al₂O₃, as a mean over its interfaces, is 0.16 eV (4%) over the median of 2 laboratories' measurements, which span 0.6 eV. A 4×4 k-mesh moved r²SCAN's formation energies of seven defects by up to 0.03 eV (about 1%) in a stack on Si that is 12 Å wide, and a Si vacancy's by 0.18 eV (about 5%) in one of 11 Å. The search for forms had one round unless the method says two, and it can miss a lower one, above all in a glass. After one round, a harder search put some charge over 0.1 eV lower in r²SCAN in 18 of 70 random defects, by 0.55 eV on average (19% of those formation energies) and up to 1.3. After two, a third round did so in 8 of 50 others, by 0.47 eV on average (23% of those formation energies) and up to 1.0. A state with fewer than two unpaired electrons had our DFT code's light search for lower electronic states, and its standard one lowered none of 180 such states. In 139 defects, VASP's r²SCAN levels on the same structures differed by 0.02 eV on average (0.8% of the first layer's HSE06 gap).", "notes": ["In r²SCAN charge +2 lies 3.46 eV lower, by its relaxation alone, once the defect has moved to a site nearby, which isn't counted here.", "In HSE06's charge +2 the stack has rebonded well beyond the defect, and an atom over 5 Å away has moved by over 1 Å. Its energy and levels include that rearrangement.", "No vacancy was annealed. An ionic glass can close up around an ionised one, so charge +2 may reach lower forms, which would raise its levels. In two bulk cells of amorphous IGZO, anneals gained 0.5 to 0.9 eV, though much of that may have been the glass's own ageing.", "The defect may have further levels in its own layer's wider gap, since a charge whose orbital lies in the bands of InP can't be kept on it here.", "At a level outside the gap of InP, one of the two charges would in time give its carrier to those bands. It stays at the defect here, since this thin cell's gap is wider or its own atoms hold it.", "In the cell of twice the area, the stack rearranged far from the defect in charge +2, so that gives no check."], "conventions": "Edges, levels and orbitals count from each functional's own valence edge of InP, where that layer comes nearest to the defect. A formation energy has the Fermi level there, and exchanges atoms with O₂ molecules. Atoms keep their numbers in the clean stack. The near atoms' places count from the defect's centre, with z across the layers. Each is at its periodic image nearest that, so a bond may cross the cell's edge. An IAO charge is an atom's charge in our DFT code's intrinsic atomic orbitals. A distortion includes any shift of whole layers against each other, which so small a cell can exaggerate.", "the_site_in_the_clean_stack_in_HSE06": {"atoms": [{"atom": "O183", "bonds_angstrom": ["Al 1.737", "Al 1.788", "Al 1.826"], "bond_angles_degrees": [112.3, 115.7, 123.5], "iao_charge": -0.9}], "distances_between_its_neighbours_angstrom": [2.93, 3.06, 3.14]}, "band_edges_eV": {"HSE06": {"InP": {"valence": 0.0, "conduction": 1.32}, "amorphous Al₂O₃": {"valence": -1.46, "conduction": 3.98}}, "HISS": {"InP": {"valence": 0.0, "conduction": 1.7}, "amorphous Al₂O₃": {"valence": -1.92, "conduction": 4.59}}, "TASK": {"InP": {"valence": 0.0, "conduction": 1.78}, "amorphous Al₂O₃": {"valence": -1.0, "conduction": 5.12}}, "r²SCAN": {"InP": {"valence": 0.0, "conduction": 1.0}, "amorphous Al₂O₃": {"valence": -0.91, "conduction": 3.47}}, "G₀W₀ from HSE06, in the bulk crystal, on HSE06's scale, with no like correction to the defect's levels": {"known_error": "G₀W₀'s edges aren't shown to be better than the hybrids'. It has no vertex terms or vibrations, its gap of Si is 1.41 eV, or 26% over the 1.12 measured at room temperature, and a start from r²SCAN made seven crystals' gaps 6 to 15% narrower.", "InP": {"valence": -0.57, "conduction": 0.9}}}, "lowest held charges as the Fermi level rises through the gap of InP": {"HSE06": ["+2"], "HISS": ["+2"], "TASK": ["+2", "0"], "r²SCAN": ["+2"]}, "charge_transition_levels": [{"charges": "+2/+1", "against InP": {"over the conduction edge": ["HSE06", "HISS", "TASK", "r²SCAN"]}, "in_HSE06": {"both_charges_can_be_the_lowest": false, "note": "The two charges differ in their bonds, so the distortion and any relaxation energy include that rebonding, which may have a barrier.", "from the edges of InP, eV": {"under_conduction": -0.82}, "from the edges of amorphous Al₂O₃, eV": {"over_valence": 3.6, "under_conduction": 1.83}}}, {"charges": "+2/0", "eV": {"HSE06": 1.55, "HISS": 1.84, "TASK": 1.76, "r²SCAN": 1.19}, "against InP": {"over the conduction edge": ["HSE06", "HISS", "r²SCAN"], "in the gap": ["TASK"]}, "in_HSE06": {"both_charges_can_be_the_lowest": true, "note": "The two charges differ in their bonds, so the distortion and any relaxation energy include that rebonding, which may have a barrier.", "from the edges of InP, eV": {"over_valence": 1.55, "under_conduction": -0.23}, "from the edges of amorphous Al₂O₃, eV": {"over_valence": 3.01, "under_conduction": 2.42}}}, {"charges": "+1/0", "eV": {"HSE06": 0.96, "HISS": 1.26, "TASK": 1.05, "r²SCAN": 0.74}, "against InP": {"in the gap": ["HSE06", "HISS", "TASK", "r²SCAN"]}, "in_HSE06": {"both_charges_can_be_the_lowest": false, "mass_weighted_distortion_angstrom_root_u": 7.4, "note": "The two charges differ in their bonds, so the distortion and any relaxation energy include that rebonding, which may have a barrier.", "from the edges of InP, eV": {"over_valence": 0.96, "under_conduction": 0.36}, "from the edges of amorphous Al₂O₃, eV": {"over_valence": 2.42, "under_conduction": 3.02}, "eV in a cell of twice the area": 0.96}}], "charge_states": [{"charge": "+2", "formation_energy_eV": {"HSE06": 3.37, "HISS": 3.31, "r²SCAN": 4.37}, "in_HSE06": {"net_spin_moment_mu_B": 0, "atoms": [{"atom": "Al225", "bonds_angstrom": {"O123": 1.683, "O232": 1.761, "O227": 1.794, "O169": 1.873}, "bond_angles_degrees": [85.5, 95.8, 113.6, 115.6, 117.4, 125.4], "iao_charge": 1.32, "iao_charge_in_the_clean_stack": 1.35}, {"atom": "Al148", "bonds_angstrom": {"O249": 1.761, "O191": 1.768, "O261": 1.823, "O243": 1.906}, "bond_angles_degrees": [86.7, 93.0, 97.7, 115.4, 119.9, 145.9], "iao_charge": 1.34, "iao_charge_in_the_clean_stack": 1.32}, {"atom": "Al172", "bonds_angstrom": {"O254": 1.772, "O216": 1.81, "O186": 1.848, "O214": 1.849}, "bond_angles_degrees": [84.7, 91.8, 104.5, 109.8, 117.0, 142.9], "iao_charge_in_the_clean_stack": 1.36}, {"atom": "In3", "bonds_angstrom": {"O123": 2.022, "O118": 2.144, "P11": 2.539, "P14": 2.612}, "bond_angles_degrees": [85.0, 91.3, 99.0, 121.2, 122.1, 133.0], "iao_charge_in_the_clean_stack": 0.9}, {"atom": "O128", "bonds_angstrom": {"Al140": 1.687, "In8": 1.998}, "bond_angles_degrees": [121.1], "iao_charge": -0.91, "iao_charge_in_the_clean_stack": -0.87}, {"atom": "O123", "bonds_angstrom": {"Al225": 1.683, "In3": 2.022}, "bond_angles_degrees": [114.4], "iao_charge": -0.88, "iao_charge_in_the_clean_stack": -0.87}, {"atom": "Al140", "bonds_angstrom": {"O128": 1.687, "O169": 1.771, "O178": 1.771, "O175": 1.797}, "bond_angles_degrees": [103.6, 104.3, 108.3, 108.9, 113.3, 117.3], "iao_charge": 1.31, "iao_charge_in_the_clean_stack": 1.3}, {"atom": "O132", "bonds_angstrom": {"Al154": 1.742, "Al218": 1.751, "Al244": 2.011}, "bond_angles_degrees": [89.7, 124.8, 131.2]}], "distances_across_the_defect_angstrom": {"Al225–Al172": 3.93, "Al148–Al172": 4.18, "Al225–Al148": 4.19}, "new_bonds_angstrom": {"O132–Al244": 2.01, "O169–Al225": 1.87, "Al190–O228": 2.06, "Al221–O255": 2.05}, "broken_bonds_angstrom": {"In3–O128": 3.27, "O123–Al140": 3.32, "O132–Al152": 2.63, "Al148–O205": 2.33, "Al154–O191": 2.83, "O169–Al221": 3.79}, "largest_move_of_a_host_atom_angstrom": {"within 5 Å": 0.98, "beyond": 1.07}, "included_correction_for_periodic_images_eV": 0.23, "near_atoms_angstrom": {"Al172": [0.63, 2.02, -0.31], "O123": [-1.28, 0.66, 1.77], "O254": [1.99, 1.2, 0.47], "Al148": [0.69, -2.08, -1.12], "O191": [0.66, -0.75, -2.29], "O186": [-0.67, 1.8, -1.61], "Al225": [-2.45, -0.13, 0.85], "O232": [-2.61, -0.02, -0.9], "O249": [1.15, -2.58, 0.5], "O261": [-1.05, -2.38, -1.58], "O205": [2.76, -1.03, -0.86], "O227": [-2.33, -1.92, 0.91], "O216": [-0.03, 3.3, 0.78], "Al168": [-0.78, -1.36, -3.08], "Al247": [-2.39, 1.3, -2.16], "O214": [1.69, 2.57, -1.72], "O118": [-0.51, -1.84, 3.19], "In3": [-1.24, 0.11, 3.72], "Al244": [2.85, -1.38, -2.63], "O243": [2.08, -3.1, -1.94], "Al218": [3.31, 1.84, -1.92], "O169": [-4.17, 0.62, 0.91], "O178": [-3.07, 3.07, 0.19], "O132": [3.14, 0.55, -3.09], "Al140": [-4.13, 2.32, 1.4], "Al154": [2.08, 0.37, -4.46], "O128": [-3.4, 2.91], "P11": [-0.09, 1.51, 5.49], "P14": [-2.93, 5.24], "O175": [-5.71, 3.16], "In8": [-4.34, 3.27, 4.46]}}}, {"charge": "+1", "formation_energy_eV": {"HSE06": 5.52, "HISS": 5.74, "r²SCAN": 6.0}, "in_HSE06": {"net_spin_moment_mu_B": 1, "atoms": [{"atom": "Al225", "bonds_angstrom": {"O123": 1.684, "O232": 1.743, "O227": 1.775, "Al148": 2.811}, "bond_angles_degrees": [90.4, 100.4, 106.8, 114.7, 119.1, 121.5], "iao_charge": 1.12, "iao_charge_in_the_clean_stack": 1.35}, {"atom": "Al148", "bonds_angstrom": {"O249": 1.819, "O205": 1.884, "O191": 1.885, "O261": 1.896, "Al225": 2.811}, "iao_charge": 1.12, "iao_charge_in_the_clean_stack": 1.32}, {"atom": "Al172", "bonds_angstrom": {"O254": 1.778, "O216": 1.818, "O186": 1.853, "O214": 1.858}, "bond_angles_degrees": [85.2, 91.1, 102.2, 110.4, 116.0, 145.2], "iao_charge": 1.34, "iao_charge_in_the_clean_stack": 1.36}, {"atom": "O123", "bonds_angstrom": {"Al225": 1.684, "In3": 2.022}, "bond_angles_degrees": [120.1], "iao_charge": -0.87, "iao_charge_in_the_clean_stack": -0.87}, {"atom": "Al140", "bonds_angstrom": {"O128": 1.73, "O178": 1.757, "O169": 1.76, "O175": 1.777}, "bond_angles_degrees": [84.5, 103.8, 106.7, 112.2, 117.0, 126.1], "iao_charge": 1.32, "iao_charge_in_the_clean_stack": 1.3}], "distances_across_the_defect_angstrom": {"Al225–Al148": 2.81, "Al225–Al172": 3.19, "Al148–Al172": 3.41}, "broken_bonds_angstrom": {"O123–Al140": 3.23}, "largest_move_of_a_host_atom_angstrom": {"within 5 Å": 1.13, "beyond": 0.26}, "hirshfeld_spins": {"Al225": 0.29, "Al148": 0.27, "Al172": 0.07, "O123": 0.05}, "hyperfine_couplings_MHz": [{"atom": "Al225", "isotope": "Al-27", "isotropic": 342.1, "principal_values": [315.8, 316.6, 393.8]}, {"atom": "Al148", "isotope": "Al-27", "isotropic": 306.7, "principal_values": [284.6, 285.0, 350.5]}, {"atom": "O123", "isotope": "O-17", "isotropic": -42.3, "principal_values": [-59.7, -33.9, -33.2]}, {"atom": "O261", "isotope": "O-17", "isotropic": -35.9, "principal_values": [-52.8, -27.6, -27.4]}], "localised_orbitals": [{"eV": -0.27, "spin": "up", "filling": 1.0, "largest_shares": {"Al225": 0.25, "Al148": 0.23, "O123": 0.08, "O261": 0.06}}], "included_correction_for_periodic_images_eV": 0.07, "near_atoms_angstrom": {"Al225": [-1.47, -0.31, 0.43], "Al148": [0.67, -1.39, -1.03], "Al172": [0.65, 1.95, -0.33], "O123": [-1.15, 0.79, 1.67], "O254": [1.99, 1.08, 0.46], "O186": [-0.68, 1.85, -1.61], "O232": [-2.65, 0.23, -0.73], "O191": [0.62, -0.49, -2.69], "O249": [1.11, -2.58, 0.26], "O261": [-0.97, -2.12, -1.63], "O227": [-2.08, -1.94, 0.78], "O205": [2.53, -1.08, -1.11], "O216": [0.06, 3.3, 0.73], "O214": [1.76, 2.44, -1.74], "Al247": [1.36, -2.16], "Al168": [-0.82, -1.33, -3.23], "O118": [-0.58, -1.74, 3.16], "In3": [-1.58, 0.32, 3.59], "O178": [-3.0, 3.07, 0.3], "Al140": [-4.03, 2.23, 1.46], "O128": [-3.35, 1.92, 3.02], "O169": [-5.04, 1.13, 0.53], "O175": [-5.49, 3.24, 1.54]}}, "change of HSE06's formation energy in a cell of twice the area, eV": -0.01, "higher_forms_without_the_electronic_search": {"HSE06": [{"eV_higher": 0.14, "net_spin_moment_mu_B": 1}], "r²SCAN": [{"eV_higher": 0.13, "net_spin_moment_mu_B": 1}]}}, {"charge": "0", "formation_energy_eV": {"HSE06": 6.48, "HISS": 7.0, "r²SCAN": 6.75}, "in_HSE06": {"net_spin_moment_mu_B": 0, "atoms": [{"atom": "Al225", "bonds_angstrom": {"O123": 1.73, "O232": 1.762, "O227": 1.818, "Al148": 2.692}, "bond_angles_degrees": [88.6, 96.9, 99.7, 103.2, 106.4, 150.8], "iao_charge": 0.96, "iao_charge_in_the_clean_stack": 1.35}, {"atom": "Al148", "bonds_angstrom": {"O249": 1.852, "O205": 1.914, "O261": 1.921, "O191": 1.967, "Al225": 2.692}, "iao_charge": 1.03, "iao_charge_in_the_clean_stack": 1.32}, {"atom": "Al172", "bonds_angstrom": {"O254": 1.818, "O186": 1.907, "O214": 1.907, "O216": 1.915}, "bond_angles_degrees": [82.7, 86.7, 96.6, 103.5, 108.8, 159.4], "iao_charge": 1.16, "iao_charge_in_the_clean_stack": 1.36}], "distances_across_the_defect_angstrom": {"Al225–Al148": 2.69, "Al225–Al172": 2.93, "Al148–Al172": 2.99}, "largest_move_of_a_host_atom_angstrom": {"within 5 Å": 0.21, "beyond": 0.08}, "localised_orbitals": [{"eV": -0.13, "spin": "both", "filling": 1.0, "share_on_the_near_atoms": 0.91, "largest_shares": {"Al225": 0.26, "Al148": 0.19, "Al172": 0.14, "O254": 0.06}}], "included_correction_for_periodic_images_eV": 0.0, "near_atoms_angstrom": {"Al225": [-1.46, -0.24, 0.39], "Al148": [0.65, -1.27, -0.93], "Al172": [0.64, 1.67, -0.36], "O254": [2.13, 1.06, 0.47], "O186": [-0.69, 1.88, -1.72], "O232": [-2.6, 0.13, -0.9], "O123": [-2.12, 0.75, 1.65], "O191": [0.66, -0.44, -2.72], "O249": [1.13, -2.59, 0.28], "O261": [-0.9, -2.13, -1.67], "O227": [-2.03, -1.93, 0.71], "O205": [2.55, -1.09, -1.1], "O216": [0.07, 3.14, 0.73], "O214": [1.8, 2.32, -1.73], "Al247": [-2.39, 1.34, -2.24], "O118": [-0.61, -1.66, 3.1], "Al168": [-0.76, -1.32, -3.24]}}, "change of HSE06's formation energy in a cell of twice the area, eV": -0.01}], "to_add_to_HSE06's_formation_energies_eV": {"with O from amorphous Al₂O₃ that is in equilibrium with the element Al": -5.0}, "agreement_of_the_functionals": {"formation_energies_of_one_sign": "3 of 3"}, "run_times": ["r²SCAN relaxation in our DFT code, 11 runs (261 to 262 atoms): 101 to 688 s each on 16 vCPUs (AMD EPYC, Intel Xeon).", "search of the defect's forms with the learned potential PET-MAD, 2 runs (261 atoms): 347 to 424 s each on 16 vCPUs (Intel Xeon).", "r²SCAN single point with a search for lower states in our DFT code, 4 runs (261 to 262 atoms): 168 to 650 s each on 16 vCPUs (AMD EPYC, Intel Xeon).", "r²SCAN rough single points on the proposed forms in our DFT code, 4 runs (261 atoms): 80 to 337 s each on 16 vCPUs (AMD EPYC, Intel Xeon).", "relaxations with a learned potential, and not DFT, 6 runs (261 atoms): 8 to 17 s each on one shared H100.", "HSE06 relaxation in our DFT code, 5 runs (261 to 262 atoms): 233 to 971 s each on 32 vCPUs (AMD EPYC, AMD EPYC 9755).", "HSE06 single point with a search for lower states in our DFT code (262 atoms): 54 s on one H200.", "HSE06 single point with a search for lower states in our DFT code, 5 runs (261 atoms): 911 to 3,054 s each on 32 vCPUs (AMD EPYC, AMD EPYC 9755).", "HISS single point with a search for lower states in our DFT code, 3 runs (261 atoms): 784 to 1,372 s each on 32 vCPUs (AMD EPYC, Intel Xeon).", "HISS single point with a search for lower states in our DFT code (262 atoms): 61 s on one H200.", "TASK single point with a search for lower states in our DFT code, 4 runs (261 to 262 atoms): 163 to 588 s each on 16 vCPUs (AMD EPYC, Intel Xeon).", "HSE06 relaxation in our DFT code (524 atoms): 54 s on one H200.", "HSE06 relaxation in our DFT code, 3 runs (523 atoms): 57 to 109 s each on one H100."]}